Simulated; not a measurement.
{"formula": "LaCoGe3", "space_group": "I4mm", "property": "sound speeds, the Debye temperature, and rough estimates of the thermal conductivity", "method": {"name": "Christoffel's equation for sound, starting from the crystal as relaxed in RPBE", "program": "dft", "run_in": "RPBE", "by_quantity": ["Debye temperature, longitudinal speed of sound, transverse speed of sound: RPBE, from the elastic constants"], "in_general": "The elastic constants, from strained cells in the ground state's own method, give the speeds and the Debye temperature. Cahill's model gives the conductivity of a glass, and Slack's formula a rough one for the crystal, with no scattering calculated and the anharmonicity guessed from Poisson's ratio. In our test on 51 measured crystals, with r²SCAN's elastic constants, Slack's was typically off by a factor of 2.6, either way. The ground state's own program gives the stresses. Our own scripts fit the elastic constants to them, and apply the published formulas."}, "structure": {"cell": {"a": 4.4, "c": 10.02}, "sites": [["La", "2a", 0, 0, 0], ["Co", "2a", 0, 0, 0.334], ["Ge", "2a", 0, 0, 0.5663], ["Ge", "4b", 0, 0.5, 0.2412]], "relaxed_in": "RPBE", "starting_structure": "a measured one from the Crystallography Open Database"}, "values": {"longitudinal_sound_speed_of_a_polycrystal_in_km/s": 4.68, "shear_sound_speed_of_a_polycrystal_in_km/s": 2.68, "Debye_mean_of_the_sound_speeds_in_km/s": 2.97, "highest_sound_speed_in_any_direction_in_km/s": 4.79, "lowest_sound_speed_in_any_direction_in_km/s": 2.54, "acoustic_impedance_of_a_polycrystal_in_MRayl": 33.3, "Debye_temperature_from_the_elastic_constants_in_K": 329, "least_lattice_thermal_conductivity_at_300_K_by_Cahill's_model_in_W/(m_K)": 0.72, "lattice_thermal_conductivity_at_300_K_by_Slack's_formula_in_W/(m_K)": null}, "notes_on_the_results": {"notes": ["Sound, from the elastic constants by the DFT code's RPBE: in a polycrystal 4.68 km/s lengthwise and 2.68 in shear, from a bulk modulus of 87.7 GPa, a shear modulus of 50.9 GPa and a density of 7.12 g/cm³. Its acoustic impedance is 33.3 MRayl.", "The three waves' speeds in km/s are 4.79, 2.80 and 2.54 along a; 4.63, 2.54 and 2.54 along c. Over all directions they range from 2.54 to 4.79.", "Debye temperature: 329 K, from a mean speed of 2.97 km/s, which is over the single crystal's directions and weights the slowest waves most.", "Cahill's model gives 0.72 W/(m K) at 300 K for the conductivity that its lattice would have as a glass, which is roughly the least that it could have.", "In RPBE it is a metal, whose electrons carry and scatter heat, so Slack's estimate is left out."]}, "run_times": {"this_calculation": ["RPBE relaxation in a fixed cell for the elastic constants, 4 runs (5 atoms, 16×16×16 k-mesh, 5 steps): 74 s to 2.7 min each on 16 vCPUs, summing to 7.8 min."]}}